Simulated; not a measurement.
{"formula": "Cd2B2O5", "space_group": "P-1", "property": "point defect", "of": {"defect": "N on O's site", "site": ["O", "2i", 0.4767, 0.1527, 0.6999]}, "method": {"name": "HSE06 supercell at one k-point, with the atoms held where r²SCAN left them after a search in PBEsol, and corrected for its size", "program": "VASP 6.6.1, with our DFT code for the band gap and the permittivities, and pydefect 0.10.1 for the correction"}, "notes": ["Charges from +1 to −1 were calculated, in a supercell of 90 atoms whose images lie 9.5 Å apart. There, at one mean-value k-point, away from Γ, VASP relaxed eleven defect structures with PBEsol, and then, with r²SCAN, the best at each charge that the defect held. A relaxation stops, often at its first step in the second functional, once it is predicted to gain under 4 meV more in the first or 8 meV in the second, and that gain is counted. One that runs out of steps may have up to 50 meV left. The size correction (after Kumagai and Oba) uses a static permittivity of 7.3 to 11.0 by axis. Of three sites it is on the one that is lowest at a charge of −1, by 0.14 and 0.52 eV in PBEsol. Its other charges were started only there, and on another site its levels may differ. Of the five sites that O has, only three were calculated.", "Only the nearest neighbours are listed, so longer bonds may be left out.", "The remaining notes are on the crystal's structure and ground state.", "The gap in r²SCAN is typically 20 to 30% too narrow, by our tests."], "caution": "Some of these results are doubtful; see the notes after them.", "structure": {"cell": {"a": 3.45, "b": 6.372, "c": 9.965, "alpha": 105.72, "beta": 90.78, "gamma": 91.82}, "sites": [["Cd", "2i", 0.2257, 0.3473, 0.0924], ["Cd", "2i", 0.2495, 0.7764, 0.6255], ["B", "2i", 0.3227, 0.8745, 0.1813], ["B", "2i", 0.3284, 0.3274, 0.656], ["O", "2i", 0.2007, 0.0802, 0.1981], ["O", "2i", 0.2569, 0.2922, 0.5177], ["O", "2i", 0.2713, 0.705, 0.0645], ["O", "2i", 0.2737, 0.524, 0.7495], ["O", "2i", 0.4767, 0.1527, 0.6999]], "relaxed_in": "r²SCAN", "starting_structure": "a measured one from the Crystallography Open Database"}, "values": {"host_band_gap_eV": 4.36, "stable_charges": [1, 0, -1], "transition_levels": [{"charges": "+1/0", "above_valence_band_eV": 0.07, "below_conduction_band_eV": 4.29}, {"charges": "0/-1", "above_valence_band_eV": 2.26, "below_conduction_band_eV": 2.1}]}, "ground_state": {"method": "r²SCAN", "program": "our DFT code", "energy_above_hull_meV_per_atom": 0, "magnetic_order": "none"}, "notes_on_the_results": {"notes": ["VASP then ran HSE06 on three of the defect's structures and on the perfect cell, with the atoms held. Those are the states that were stable in r²SCAN or might become so, and the hybrid hasn't tested any other charge. The valence-band top is the perfect cell's highest level, moved by r²SCAN's step from its k-point to the true top, and the gap of 4.4 eV is HSE06's by our DFT code.", "As the Fermi level rises through the gap, the defect's charge goes from +1 to 0, then −1. (+1/0) lies 0.07 eV above the valence-band top and 4.29 eV below the conduction-band bottom. (0/−1) lies 2.26 eV above the valence-band top and 2.10 eV below the conduction-band bottom.", "Counting from the valence-band top, the study from r²SCAN's energies, in the same gap, has (+1/0) at 0.56 eV; (0/−1) at 2.33 eV.", "At a charge of −1, it has 2 B at 1.42 Å and 1 Cd at 2.19 Å, where O had 2 B at 1.41 Å. At a charge of 0, with one unpaired electron and 69% of the atoms' spin on one N, it has 2 B at 1.45 Å, where O had 2 B at 1.41 Å. At a charge of +1, it has 2 B at 1.44 Å, where O had 2 B at 1.41 Å, and lies 0.3 Å off the site.", "At a charge of +1, HSE06 leaves a force of 0.8 eV/Å, net of any in the perfect cell, on an atom, so that state might gain up to some tenths of an eV by relaxing.", "The level (+1/0) lies so near the valence-band top that the charge +1 may not be stable. In the study in r²SCAN, the last hole at a charge of +1 is bound hardly more deeply, if at all, than one that traps itself in the perfect crystal, which gains 0.81 eV with its self-interaction avoided. So it may belong or pass to the host, and that charge may not be stable. HSE06 often makes so wide a gap too narrow, by a few tenths of an eV or, in the widest, by over 2 eV, so levels may lie further from one edge or both than is given, and one just inside the true gap may be missed."], "on_the_method": {"known_error": "Only two deep acceptors' levels were checked, which were 0.06 and 0.13 eV deeper than measured."}}, "run_times": {"this_property": ["Our DFT code, r²SCAN single point (18 atoms, 48 k-points): 14 s on 4 vCPUs (Intel Xeon 6975P-C).", "Our DFT code, HSE06 single point with band energies (18 atoms, 30 k-points, bands at 1 k-point): 91 s on 16 vCPUs (Intel Xeon).", "Our DFT code, r²SCAN single point with band energies (18 atoms, 96 k-points, bands at 4 k-points): 32 s on 4 vCPUs (Intel Xeon 6975P-C).", "Our DFT code, r²SCAN DFPT Γ-point phonons, permittivity and Born charges with their ground state (18 atoms, 48 k-points, further k-points of its own for the field's response): 6 s on one H100 GPU.", "pydefect, finite-size charge corrections, 12 runs: 2 to 4 s each on 4 vCPUs, summing to 31 s.", "Its runs, timed or not, include those on the perfect crystal, and the semilocal search for the defect's structures."]}}